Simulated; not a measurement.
{"formula": "CaRh3SnSi", "space_group": "P-6m2", "property": "orbital make-up of the electronic states", "method": {"name": "r²SCAN, with Löwdin's projections of the states", "program": "our DFT code", "known_error": "In our tests on 61 crystals, our DFT code and VASP agreed within 0.05 eV on a centre and 1 point on a share nine times in ten, but another choice of orbitals often changes a share by 10 to 60% of itself, and typically moves a centre by 0.1 eV, or by 0.3 for an early metal's d and 0.7 for a metal's p."}, "notes": ["Our DFT code projects the states on free atoms' orbitals, made orthogonal by Löwdin's method, and our own script averages over energy, so counts and shares are approximate.", "A shell's centre is the mean energy of the middle 80% of its filled states, over all its element's atoms, and its marks are the means around their 10% and 90% points. Its count includes its share of the bonds, so a formally empty shell has one too.", "Energies are from the Fermi level, and states are counted down to −12 eV, or −17 for Sn 5s, Sn 5p and Si 3p. A shell may have gaps between its marks, so its centre is a mean and needn't be a level. Weight in a distant band can pull a mark far out, and the centre too.", "Densities of states are of both spins, and are converged to about 5%, except beside narrow peaks and in dips. Those at the Fermi level are averaged over about 0.1 eV, so beside a steep edge they take in its tail.", "The rest of the states lies in shells that aren't named, such as most elements' outer s, or in no orbital, as between the atoms. Most metals' empty p shells aren't projected on, so their neighbours' counts and shares take in part of that weight.", "The empty d shell of Ca is projected on for the shares, and not for the counts.", "The d shell of Ca is wide enough to take in part of the neighbours' states, so its weight at the Fermi level can be too high.", "These states are calculated without spin–orbit coupling, which would split Sn 5p."], "values": {"filled_shells": {"Rh 4d": {"electrons_per_atom": 8.5, "centre_eV": -2.49, "lower_mark_eV": -4.8, "upper_mark_eV": -0.9}, "Sn 5s": {"electrons_per_atom": 1.4, "centre_eV": -8.2, "lower_mark_eV": -9.9, "upper_mark_eV": -3.5}, "Sn 5p": {"electrons_per_atom": 2.7, "centre_eV": -3.56, "lower_mark_eV": -6.0, "upper_mark_eV": -0.8}, "Si 3p": {"electrons_per_atom": 2.7, "centre_eV": -3.96, "lower_mark_eV": -5.9, "upper_mark_eV": -1.0}}, "states_at_the_fermi_level_per_eV_per_atom": 0.31, "mean_states_per_eV_per_atom_in_ranges_from_the_fermi_level": {"−1.5 to 0 eV": 0.94, "−0.3 to 0 eV": 0.28, "0 to 0.3 eV": 0.35, "0 to 1.5 eV": 0.39}, "shares_at_the_fermi_level_percent": {"Rh 4d": 57, "Sn 5p": 13, "Si 3p": 11, "Ca 3d": 6, "Sn 5s": 1, "the rest": 11}, "states_at_the_fermi_level_per_eV_per_atom_of_its_element": {"Ca 3d": 0.11, "Rh 4d": 0.35, "Sn 5s": 0.022, "Sn 5p": 0.24, "Si 3p": 0.2}}, "structure": {"cell": {"a": 5.77, "c": 3.76}, "sites": [["Ca", "1a", 0, 0, 0], ["Rh", "3k", 0.5107, 0.4893, 0.5], ["Sn", "1c", "1/3", "2/3", 0], ["Si", "1e", "2/3", "1/3", 0]], "relaxed_in": "r²SCAN", "starting_structure": "a calculated one from the Open Quantum Materials Database"}, "ground_state": {"method": "r²SCAN", "program": "our DFT code", "energy_above_hull_meV_per_atom": 73, "magnetic_order": "none"}, "notes_on_the_results": {"notes": ["Within 1.5 eV of the Fermi level the density of states, per eV and atom and averaged over about 0.1 eV, is highest (1.77) at the lower end of that range. Within 1.5 eV of the Fermi level it is lowest (0.18) at +0.55 eV."]}, "run_times": {"this_property": ["Our DFT code, r²SCAN single point with density of states, 2 runs (6 atoms, 490 k-points, 3,042-point k-mesh for the density of states): 46 s each on 4 vCPUs (AMD EPYC).", "Of these, the runs added for the analysis of the shells (methods run: r²SCAN) used 3.1 vCPU-minutes.", "Of these, the runs added for the analysis of the Fermi level (methods run: r²SCAN) used 3.1 vCPU-minutes.", "A calculation may also rest on runs that weren't added for it."]}}